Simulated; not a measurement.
{"formula": "ZrNBr", "space_group": "Pmmn", "property": "spin–orbit splittings at the band edges", "method": {"name": "r²SCAN with spin–orbit coupling", "program": "dft", "known_error": "In our tests on 11 semiconductors with no atom heavier than tellurium, r²SCAN's split-off energies were typically 5% under the measured ones (in Carrier and Wei, arXiv:cond-mat/0403409), while its gaps are usually too narrow, and its spin splittings have had only one test against measurement (Sakano et al., arXiv:1205.3005)."}, "notes": ["The bands, and so the gap, were made self-consistent with spin–orbit coupling, with no atom moved.", "The crystal has an inversion, which with time reversal keeps every level twofold, so no band's spins are split.", "The remaining notes are on the crystal's structure and ground state.", "A real form can lie above another if it is made at high pressure or temperature. DFT can also misrank two forms, as r²SCAN puts rutile above anatase, and hcp Co above bcc.", "The gap in r²SCAN+rVV10 is typically 20 to 30% too narrow, by our tests."], "values": {"r²SCAN_gap_without_the_coupling_eV": 2.22, "r²SCAN_gap_with_the_coupling_eV": 2.22, "valence_top_at": "Γ", "conduction_bottom_at": "Γ", "valence_spin_splitting_meV": 0, "valence_spin_splitting_coefficient_α_eV_Å": 0, "conduction_spin_splitting_meV": 0, "conduction_spin_splitting_coefficient_α_eV_Å": 0}, "structure": {"origin_choice": 2, "cell": {"a": 3.611, "b": 4.103, "c": 8.701}, "sites": [["Zr", "2a", 0.25, 0.25, 0.1017], ["N", "2b", 0.25, 0.75, 0.032], ["Br", "2b", 0.25, 0.75, 0.6586]], "relaxed_in": "r²SCAN+rVV10", "starting_structure": "a measured one from the Crystallography Open Database"}, "ground_state": {"method": "r²SCAN+rVV10", "program": "dft", "energy_above_hull_meV_per_atom": 43, "magnetic_order": "none"}, "notes_on_the_results": {"notes": ["Without the coupling, neither edge is a threefold level that lies clear of the other bands, so no split-off energy is given.", "The remaining notes are on the crystal's structure and ground state.", "The crystal lies 43 meV per atom above another structure of this formula, one from the Materials Project in space group R-3m."]}, "run_times": {"this_property": ["r²SCAN single point, 2 runs (6 atoms): 6 s (80 k-points) and 8 s (294 k-points) on 4 vCPUs (AMD EPYC).", "r²SCAN single point with band energies, 2 runs (6 atoms, 80 k-points): 6 s (bands at 5 k-points) and 9 s (bands at 100 k-points) on 4 vCPUs (AMD EPYC).", "r²SCAN+SOC single point with band energies (6 atoms, 80 k-points, with a search for the band edges over many further k-points): 8 s on 16 vCPUs (AMD EPYC).", "Together these used 4.1 vCPU-minutes."]}}